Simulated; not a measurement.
{"formula": "CdSnP2", "space_group": "I-42d", "property": "the gap and the moments in a hybrid functional", "method": {"name": "a hybrid functional, starting from the crystal as relaxed in r²SCAN+rVV10", "program": "dft", "settings": {"hybrid": "B3LYP"}, "run_in": "B3LYP", "as_run": ["The DFT code calculated the crystal as relaxed in r²SCAN+rVV10, with no atom moved, in B3LYP, which has 20% exact exchange at every range, with parameters fitted to molecules."], "in_general": "Bands and any moments are made self-consistent in the hybrid from the ground state's magnetic order, with atoms held and without spin–orbit coupling. The less a crystal screens, the more exact exchange it needs. In our tests against 125 nonmagnetic solids' measured gaps, HSE06 was mostly nearer where PBE0 gave under 5 eV, which averaged 0.5 too wide. PBE0 was nearer above. Beyond 6.5 eV both fell short. The DFT code gives the levels and the moments, and our own scripts find the band edges among them."}, "notes": ["The DFT code calculated the crystal as relaxed in r²SCAN+rVV10, with no atom moved, in B3LYP, which has 20% exact exchange at every range, with parameters fitted to molecules."], "structure": {"cell": {"a": 5.911, "c": 11.551}, "sites": [["Cd", "4a", 0, 0, 0], ["Sn", "4b", 0, 0, 0.5], ["P", "8d", 0.2571, 0.25, 0.125]], "relaxed_in": "r²SCAN+rVV10", "starting_structure": "a calculated one from the Materials Project"}, "values": {"band_gap_by_B3LYP_in_eV": 1.4}, "notes_on_the_results": {"notes": ["Band gap (B3LYP): 1.40 eV, direct, at Γ. r²SCAN+rVV10's own gap is 0.81 eV, and direct."]}, "run_times": {"this_calculation": ["B3LYP single point (8 atoms, 75 k-points): 17 s on 16 vCPUs (AMD EPYC)."]}}